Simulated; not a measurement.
{"formula": "NaSmGeO4", "space_group": "Pnma", "property": "orbital make-up of the electronic states", "method": {"name": "r²SCAN, with Löwdin's projections of the states", "program": "our DFT code", "known_error": "In our tests on 61 crystals, our DFT code and VASP agreed within 0.05 eV on a centre and 1 point on a share nine times in ten, but another choice of orbitals often changes a share by 10 to 60% of itself, and typically moves a centre by 0.1 eV, or by 0.3 for an early metal's d and 0.7 for a metal's p."}, "notes": ["Our DFT code projects the states on free atoms' orbitals, made orthogonal by Löwdin's method, and our own script averages over energy, so counts and shares are approximate.", "A shell's centre is the mean energy of the middle 80% of its filled states, over all its element's atoms, and its marks are the means around their 10% and 90% points. Its count includes its share of the bonds, so a formally empty shell has one too.", "What a shell has below the lowest energy that is counted, as in the 2s bands of N, O and F, is left out, so its count can be short.", "Energies are from the valence-band top, and states are counted down to −12 eV, or −17 for Ge 4s. A shell may have gaps between its marks, so its centre is a mean and needn't be a level. Weight in a distant band can pull a mark far out, and the centre too.", "The shares of the highest filled and the lowest empty state are means over any states that are degenerate with them. Those within 0.3 eV can differ, since a flatter band nearby can outweigh that state.", "The d shell of Sm is wide enough to take in part of the neighbours' states, so its weight in the filled states can be too high.", "The remaining notes are on the crystal's structure and ground state.", "Sm is calculated as trivalent, with its 4f electrons held in the core, so their moment and levels are left out. Its PAW file is pslibrary's, regenerated with an added f projector that was set by agreement with VASP.", "Sm's empty 4f level may really lie below the conduction band, and narrow the gap.", "The gap in r²SCAN is usually too narrow, unless a real 4f level lies inside it."], "caution": "Some of these results are doubtful; see the notes after them.", "structure": {"cell": {"a": 11.617, "b": 6.585, "c": 5.307}, "sites": [["Na", "4a", 0, 0, 0], ["Sm", "4c", 0.2214, 0.25, 0.5008], ["Ge", "4c", 0.4053, 0.25, 0.0615], ["O", "4c", 0.0444, 0.25, 0.3147], ["O", "4c", 0.393, 0.25, 0.7366], ["O", "8d", 0.1699, 0.5456, 0.7102]], "relaxed_in": "r²SCAN", "starting_structure": "a calculated one from the Materials Project"}, "values": {"filled_shells": {"Sm 5d": {"electrons_per_atom": 1.2, "centre_eV": -2.19, "lower_mark_eV": -4.2, "upper_mark_eV": -0.8}, "Ge 4s": {"electrons_per_atom": 0.6, "centre_eV": -6.02, "lower_mark_eV": -9.2, "upper_mark_eV": -5.7}, "Ge 4p": {"electrons_per_atom": 1.0, "centre_eV": -3.24, "lower_mark_eV": -3.7, "upper_mark_eV": -2.3}, "O 2p": {"electrons_per_atom": 5.0, "centre_eV": -1.56, "lower_mark_eV": -4.0, "upper_mark_eV": -0.4}}, "shares_within_0.3_eV_of_the_valence_band_top_percent": {"O 2p": 97, "Sm 5d": 1, "the rest": 2}, "shares_within_0.3_eV_of_the_conduction_band_bottom_percent": {"O 2p": 9, "Ge 4s": 8, "Sm 5d": 6, "Ge 4p": 1, "the rest": 76}, "shares_of_the_highest_filled_state_percent": {"O 2p": 98, "the rest": 1}, "shares_of_the_lowest_empty_state_percent": {"Ge 4s": 8, "O 2p": 7, "Sm 5d": 5, "Ge 4p": 1, "the rest": 80}}, "ground_state": {"method": "r²SCAN", "program": "our DFT code", "energy_above_hull_meV_per_atom": 0, "magnetic_order_without_4f_moments": "none"}, "notes_on_the_results": {"notes": ["The rest of the states lies in shells that aren't named, such as most elements' outer s, or in no orbital, as between the atoms. At the conduction-band bottom it is so large that the named shells are a poor description. Most metals' empty p shells aren't projected on, so their neighbours' counts and shares take in part of that weight."]}, "run_times": {"this_property": ["Our DFT code, r²SCAN single point with density of states (28 atoms, 60 k-points, 495-point k-mesh for the density of states): 46 s on 16 vCPUs (AMD EPYC)."]}}